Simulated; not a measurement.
{"formula": "TlBiS2", "space_group": "R-3m", "property": "an insulator's quasiparticle gap, as photoemission measures it", "method": {"name": "G₀W₀, starting from the crystal as relaxed in r²SCAN+rVV10", "program": "dft", "settings": {"start": "PBE"}, "as_run": ["G₀W₀ from PBE, by the DFT code, on the structure that r²SCAN+rVV10 relaxed in the DFT code, with the screening's full dependence on frequency and without spin–orbit coupling or phonons."], "by_quantity": ["band gap, least direct gap: G₀W₀ from PBE"], "in_general": "One step of many-body perturbation theory corrects a starting functional's band edges for screened exchange and correlation. Excitons, phonons and spin–orbit coupling, which usually lower absorption edges, are left out. Started from r²SCAN it averaged 0.1 eV above 24 simple solids' measured gaps, and started from HSE06 0.3, scattering by 0.2. From r²SCAN, shallow filled d levels left gaps too narrow, by 1.4 eV in CuCl and 0.5 in ZnO, probably partly because our basis is incomplete. The DFT code calculates the quasiparticle levels. Our own scripts extrapolate them in plane waves and k-points, interpolate the corrections onto the crystal's denser bands, and for heavy atoms may estimate spin–orbit coupling from its effect in r²SCAN.", "caveats": ["One step of GW depends on its start. From PBE it usually leaves gaps too narrow, most with shallow filled d levels, or where it more than doubles PBE's gap."]}, "notes": ["G₀W₀ from PBE, by the DFT code, on the structure that r²SCAN+rVV10 relaxed in the DFT code, with the screening's full dependence on frequency and without spin–orbit coupling or phonons."], "structure": {"cell": {"a": 4.095, "c": 22.098}, "sites": [["Tl", "3a", 0, 0, 0], ["Bi", "3b", 0, 0, 0.5], ["S", "6c", 0, 0, 0.2376]], "relaxed_in": "r²SCAN+rVV10", "starting_structure": "a measured one from the Crystallography Open Database"}, "values": {"band_gap_by_G₀W₀_from_PBE_in_eV": 0.82, "least_direct_gap_by_G₀W₀_from_PBE_in_eV": 0.82, "excess_of_the_least_direct_gap_over_the_band_gap_by_G₀W₀_from_PBE_in_eV": 0}, "notes_on_the_results": {"notes": ["Band gap by G₀W₀: 0.82 eV, direct, at Γ.", "In PBE, G₀W₀'s two edge states lie 0.41 eV apart. With bare exact exchange in place of PBE's exchange and correlation they would lie 4.6 eV apart, so screening takes back 3.7 eV. The quasiparticles' weights Z are 0.75 at the top and 0.78 at the bottom.", "Convergence: 196 k-points, with the screening and the empty bands cut off at 100 eV, give an unconverged 0.64 eV. Extrapolating the mesh, from 100 and 196 points, changes that by +0.02 eV. Extrapolating the basis, by runs with harder PAW files and cutoffs of up to 400 eV on a coarser mesh, and by a remainder that is fitted to higher cutoffs in small cells, changes it by +0.16 eV. The numerical error is about ±0.06 eV, mostly from the basis.", "Spin–orbit coupling narrows r²SCAN's gap by 0.54 eV."], "on_the_method": {"caveats": ["The numerical error is about ±0.06 eV, mostly from the basis."], "uncertainty_of_the_calculation": {"band gap": "0.06 eV"}}}, "run_times": {"this_calculation": ["G₀W₀@PBE quasiparticle energies with their ground state, 5 runs (4 atoms): from 2 s (4 k-points, 263 bands, 100 eV screening cutoff) to 2.9 min (4 k-points, 1,971 bands, 400 eV screening cutoff) on 4 vCPUs (AMD EPYC), summing to 4.6 min.", "G₀W₀@PBE quasiparticle energies with their ground state (4 atoms, 196 k-points, 263 bands, 100 eV screening cutoff): 2.0 min on 16 vCPUs (AMD EPYC).", "r²SCAN+rVV10 single point with band energies (4 atoms, 256 k-points, bands at 38 k-points): 4 s on 4 vCPUs (AMD EPYC).", "r²SCAN single point, 2 runs (4 atoms): 3 s (100 k-points) and 3 s (392 k-points) on 4 vCPUs (AMD EPYC).", "r²SCAN single point with band energies, 3 runs (4 atoms): from 3 s (256 k-points, bands at 14 k-points) to 5 s (256 k-points, bands at 150 k-points) on 4 vCPUs (AMD EPYC), summing to 11 s.", "r²SCAN+SOC single point with band energies (4 atoms, 196 k-points, with a search for the band edges over many further k-points): 6 s on 16 vCPUs (Intel Xeon).", "r²SCAN+SOC single point with band energies (4 atoms, 196 k-points, bands at 7 k-points): 5 s on 4 vCPUs (AMD EPYC).", "Together these used 54 vCPU-minutes."]}}